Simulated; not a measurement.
{"step": "CH3CH2CH2* → CH3CH2CH* + H*", "face": "θ-CuAl₂(101)", "about": "Part of a network of reactions for the thermal atomic layer deposition of CuAl2 on itself. The slab was cut from the crystal at rev-vdW-DF2's lattice (a = 6.044, c = 4.870 Å), and is 6.3 Å thick, with its lowest 42% of atoms held and Al and Cu outermost. In rev-vdW-DF2 its surface energy is 20% above that of the lowest face that was tried, (001), at chemical potentials midway between those of the film's equilibria with its two neighbouring solids. In rev-vdW-DF2's tests of this slab with Cl, CO and an adatom, a finer k-mesh than the energies' moved an energy of adsorption by up to 0.03 eV (2.5%), a wider cell (where the site was the same) by 0.01 eV (1.1%), and more held layers by 0.11 eV (10.4%), where the percentages are of those energies' mean size. By rev-vdW-DF2's static energies this ending would take up more Al even at the film's Al-poor limit, so a lone fragment here binds to a face that would probably be partly covered. The film is taken to be this form of the crystal, though it may grow in another, or be amorphous.", "method": "Plane-wave PAW DFT in our DFT code. rev-vdW-DF2 made the structures and vibrations, from starts that learned potentials proposed, and r²SCAN+rVV10, optB88-vdW and RPBE are single points on those structures. optB88-vdW is close kin to rev-vdW-DF2, so their agreement shows little, and RPBE has no dispersion, so it binds large fragments too weakly. A star marks what is adsorbed. Each fragment is alone in its cell on a clean face, where a film that grows is crowded and rough. Energies are electronic, with no zero-point energy unless they say so. The slab is Al48Cu24, with its lowest 30 atoms held, in a cell of 1.41 nm² by 25 Å, with a dipole correction. Its k-mesh is 2×2 shifted for structures and 3×3 shifted for energies, which are extrapolated from a Gaussian smearing of 0.2 eV. Each energy had a search for lower electronic states. rev-vdW-DF2's also tested for a magnet, and the other methods have spin only where it found one. Wavenumbers are with the slab held still, so by the reduced mass the stretch of a bond to one of its atoms is too low, by up to about half where that atom is much the lighter. Reactants and products are each at their lowest found, and apart, from runs that aren't among those timed here. Atoms count as bonded within 1.22 times the sum of their covalent radii plus 0.1 Å, and hollows of different stacking aren't told apart.", "search": "The learned potential PET-MAD began 18 scans and 40 guesses with the bonds half made, and refined the lowest, which it also tried at 24 other places. Another learned potential climbed from 32 copies of the lowest tops. DFT tried 4 of the lowest paths, and a lower one may exist. Moves between sites and conformers are taken to be faster than the step. One calculator jumped between all these structures, which is the likely cause of any warning on its trajectory's energy.", "known_errors": ["Against 15 barriers of small molecules on Ru, Rh, Ir and NiAl, derived from measurements (three are those of functionals that match molecular beams, one of them RPBE), the mean absolute error was 0.41 eV (46% of the mean size) in rev-vdW-DF2, 0.50 (55%) in r²SCAN+rVV10, 0.35 (39%) in optB88-vdW and 0.16 (18%) in RPBE. On average rev-vdW-DF2 put the 7 from the gas 0.56 eV (77%) too low, the 5 splittings on the surface 0.29 eV (31%) too low and the 3 recombinations 0.28 eV (22%) too high. In rev-vdW-DF2, 29 differences between them of over 0.2 eV (0.87 on average) were 58% off, and 86% had the right sign. So rev-vdW-DF2 missed our pass mark (0.2 eV and 25%, with differences under 50% off and 85% right in sign). RPBE met it. Trends between faces are barely tested. No measured case had a halogen, a precursor or a large ligand, or was on Mo or a silicide.", "A random 162 steps were searched again on PET-MAD alone, about three times as hard and from another seed. In rev-vdW-DF2 its top was over 0.1 eV lower (about 14% of a typical barrier) in 24, and that much higher in 11. Only 10 of the lower ones were converged saddles that lead to the products, and those were at most 0.5 eV lower.", "As a test of the program alone, VASP made r²SCAN+rVV10 single points on the same structures for 1099 steps of smaller fragments without spin. Its barriers differed from our DFT code's by a mean 0.004 eV (0.6% of their mean size), and by at most 0.03."], "outcome": "The top is a saddle that was converged on DFT's forces, with a negative curvature along its mode. DFT relaxations from its two sides gave the structures before and after it. Those could stop at 0.05 eV/Å, so either may be a shelf and no true minimum.", "top_above_the_reactants_eV": {"rev-vdW-DF2": 1.28, "r²SCAN+rVV10": 1.24, "optB88-vdW": 1.35, "RPBE": 1.4, "range": "0.16 eV, 12% of their mean size (0.11 eV without RPBE)"}, "reaction_energy_eV": {"rev-vdW-DF2": 0.54, "r²SCAN+rVV10": 0.46, "optB88-vdW": 0.58, "RPBE": 0.68, "range": "0.22 eV, 39% of their mean size (0.12 eV without RPBE)", "signs": "agree"}, "rates": {"about": "By transition-state theory, at kT/h over the highest in free energy of the top and the two sides, with no tunnelling, diffusion or count of equivalent paths. Where two fragments meet, a constant is per site, and is to be multiplied by both coverages. The adsorbate's atoms vibrate harmonically on a rigid slab, with imaginary modes and those under 50 cm⁻¹ raised to that, which understates the entropy of what is loosely bound.", "°C": [200, 300, 400], "forward": {"rev-vdW-DF2_zero_point_change_to_the_top_eV": -0.16, "rev-vdW-DF2_prefactor_over_the_top_at_300_°C_per_s": "2.7e+12", "log10_rate_constant_per_s": {"rev-vdW-DF2": [0.5, 2.6, 4.1], "r²SCAN+rVV10": [0.8, 2.9, 4.4], "optB88-vdW": [-0.3, 2.0, 3.6], "RPBE": [-0.9, 1.5, 3.2], "range": [1.7, 1.4, 1.2], "range_without_RPBE": [1.1, 0.9, 0.8]}}, "backward": {"rev-vdW-DF2_zero_point_change_to_the_top_eV": -0.02, "rev-vdW-DF2_prefactor_over_the_top_at_300_°C_per_s": "1.2e+13", "log10_rate_constant_per_s": {"rev-vdW-DF2": [5.4, 6.8, 7.8], "r²SCAN+rVV10": [4.9, 6.4, 7.4], "optB88-vdW": [5.0, 6.5, 7.5], "RPBE": [5.6, 6.9, 7.9], "range": [0.7, 0.5, 0.5], "range_without_RPBE": [0.5, 0.4, 0.4]}}}, "in_rev-vdW-DF2": {"apart": {"CH3CH2CH2*": "C to 1 Al", "CH3CH2CH*": "C to 2 Al and 1 Cu", "H*": "H to 1 Al and 1 Cu"}, "along_the_path": {"before": {"eV_against_the_top_on_the_structures_mesh": -1.25, "parting_C1–H2_Å": 1.11, "bonded": "C to 1 Al"}, "top": {"eV_against_the_top_on_the_structures_mesh": 0.0, "parting_C1–H2_Å": 1.95, "bonded": "C to 1 Al and 1 Cu; H to 1 Cu"}, "after": {"eV_against_the_top_on_the_structures_mesh": -0.2, "parting_C1–H2_Å": 2.66, "bonded": "C to 1 Al and 1 Cu; H to 1 Al and 1 Cu"}}, "at_the_top": {"bonds_to_the_slab_Å": {"C1–Al(s)": [1.98], "C1–Cu(s)": [2.11], "H2–Cu(s)": [1.54]}, "own_bonds_Å": {"C1–C4": 1.52, "C4–C7": 1.53}, "bader_charge_e": -0.99, "bader_charges_e": {"C1": -0.81, "C4": 0.06, "C7": 0.03}, "work_function_eV": {"clean": 4.6, "with_it": 4.39}, "d_band_centre_of_the_bonded_atoms_when_clean_eV": -3.3, "largest_move_of_a_slab_atom_Å": 0.19, "wavenumbers_cm-1": "836i 37 78 98 198 245 268 360 456 564 747 847 877 982 1025 1050 1178 1239 1303 1354 1405 1441 1442 1687 2876 2904 2934 2953 2996 3006", "structure_Å": "C1 0.00 0.00 1.43; H2 1.31 -1.41 1.09; H3 0.83 0.51 1.94; C4 -0.90 -0.74 2.40; H5 -1.68 -1.30 1.85; H6 -1.45 0.01 3.00; C7 -0.18 -1.69 3.36; H8 0.59 -1.15 3.94; H9 0.31 -2.50 2.82; H10 -0.88 -2.14 4.08; Cu(s) 0.65 -1.09 -0.26; Al(s) -0.78 1.09 -0.02"}}, "run_times": ["a search for a fragment's poses with the learned potential PET-MAD (82 atoms): 444 s on 16 vCPUs (AMD EPYC).", "a search for a step's saddles with the learned potential PET-MAD (82 atoms): 550 s on 16 vCPUs (AMD EPYC).", "rev-vdW-DF2 search for a saddle and its ends in our DFT code, with the learned potential PET-MAD choosing the steps, 2 runs (82 atoms): 513 to 1,328 s each on 16 vCPUs (Intel Xeon).", "rev-vdW-DF2 relaxation of a slab in our DFT code (72 atoms): 53 s on 16 vCPUs (Intel Xeon).", "rev-vdW-DF2 single point on a slab in our DFT code, with a search for lower electronic states, 3 runs (72 to 82 atoms): 18 to 295 s each on 16 vCPUs (AMD EPYC, Intel Xeon).", "r²SCAN+rVV10 single point on a slab in our DFT code, with a search for lower electronic states, 2 runs (72 to 82 atoms): 256 to 322 s each on 16 vCPUs (Intel Xeon).", "optB88-vdW single point on a slab in our DFT code, with a search for lower electronic states, 2 runs (72 to 82 atoms): 32 to 44 s each on 16 vCPUs (Intel Xeon).", "RPBE single point on a slab in our DFT code, with a search for lower electronic states, 2 runs (72 to 82 atoms): 27 to 34 s each on 16 vCPUs (AMD EPYC, Intel Xeon).", "searches for saddles and their ends with a learned potential, and not DFT (82 atoms): 24 s on one shared H100.", "rev-vdW-DF2 force constants of an adsorbate by finite differences in our DFT code, 2 runs (82 atoms): 398 to 406 s each on 16 vCPUs (AMD EPYC)."]}